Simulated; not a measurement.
{"material": "YNi4Si", "structure_type": "space group Cmmm", "space_group": "Cmmm (65)", "method": "Plane-wave PAW DFT, on a perfect, fully ordered crystal. r²SCAN, PBEsol and RPBE each relaxed it at 0 K within its space group, and searched its primitive cell for a lower electronic or magnetic state. Each keeps its own lattice. The main method is r²SCAN, whose lattice and moments any further method takes, with no such search. Spin–orbit coupling is left out unless it's named. Each film or square line is a flawless single crystal at 295 K, with the bulk's bands, and with walls that are assumed to scatter every electron diffusely. Grain boundaries, liners, surface states and confinement are left out, so the narrowest widths only show that model's limit. It's solved in the relaxation-time approximation, in which each state takes the transport time of the nearest patch of the Fermi surface in the bulk's full Boltzmann solution for scattering by phonons. A mean is over 192 evenly spread orientations, as for long grains in series.", "lab_check": "This model passed its lab check on elemental metals' films. With diffuse faces the main method differed from 16 measured rises in resistivity of thin single-crystal films, of 6 elemental metals and nearly all from one laboratory, by 39% on average (12 too low), where our limit for passing is 50%, and gave about half of the one magnet's. It differed from 12 less certain values by a factor of 1.5 on average. An earlier study of this model missed a stricter limit on more films. Lines are unchecked. No compound has a firm check.", "conventional_cell_by_method": {"r²SCAN": {"a_A": 5.0273, "b_A": 8.1213, "c_A": 3.9089}, "PBEsol": {"a_A": 4.9958, "b_A": 8.0854, "c_A": 3.9}, "RPBE": {"a_A": 5.1278, "b_A": 8.2578, "c_A": 3.9805}}, "primitive_cell_in_r²SCAN": {"vectors_A": [[2.5137, -4.0606, 0.0], [2.5137, 4.0606, 0.0], [0.0, 0.0, 3.9089]], "fractional_sites": [["Y", 0.0, 0.0, 0.0], ["Ni", 0.0, 0.5, 0.5], ["Ni", 0.5, 0.0, 0.5], ["Ni", 0.6583, 0.3417, 0.0], ["Ni", 0.3417, 0.6583, 0.0], ["Si", 0.5, 0.5, 0.5]]}, "largest_difference_from_a_fuller_solution_on_the_Cartesian_axes_at_5_to_20_nm_percent": {"r²SCAN": 0.7, "PBEsol": 0.6, "RPBE": 0.7, "r²SCAN with spin–orbit coupling": 0.5}, "widths_nm": [2, 3, 4, 5, 7, 10, 15, 20, 30, 50], "mean_resistivity_uohm_cm": {"r²SCAN": {"bulk": 15.2, "film": [42.0, 33.9, 29.6, 26.9, 23.7, 21.1, 19.1, 18.1, 17.1, 16.3], "line": [73.2, 54.2, 44.6, 38.7, 31.9, 26.8, 22.8, 20.8, 18.9, 17.3]}, "PBEsol": {"bulk": 14.9, "film": [40.6, 32.9, 28.7, 26.1, 23.0, 20.5, 18.6, 17.6, 16.6, 15.9], "line": [70.7, 52.4, 43.1, 37.5, 31.0, 26.0, 22.2, 20.2, 18.4, 16.9]}, "RPBE": {"bulk": 16.9, "film": [44.7, 36.3, 31.8, 29.0, 25.6, 23.0, 20.9, 19.8, 18.8, 18.0], "line": [76.8, 57.2, 47.2, 41.1, 34.1, 28.8, 24.7, 22.6, 20.6, 19.1]}, "r²SCAN with spin–orbit coupling": {"bulk": 15.5, "film": [42.4, 34.3, 29.9, 27.2, 23.9, 21.4, 19.4, 18.3, 17.3, 16.5], "line": [73.7, 54.6, 44.9, 39.1, 32.3, 27.1, 23.1, 21.1, 19.1, 17.6]}}, "least_and_most_of_the_orientations_tried_in_r²SCAN_uohm_cm": {"film": {"5 nm": [19.5, 37.6], "10 nm": [15.8, 28.7], "20 nm": [13.7, 23.9]}, "line": {"5 nm": [28.1, 55.8], "10 nm": [20.2, 37.2], "20 nm": [15.8, 27.8]}}, "by_top_face_in_r²SCAN_uohm_cm": {"(001), with the current along [110]": {"film": {"5 nm": 22.0, "10 nm": 18.0, "20 nm": 15.9}, "line": {"5 nm": 31.0, "10 nm": 22.3, "20 nm": 17.9}}, "(001), with the current at right angles to [110]": {"film": {"5 nm": 28.4, "10 nm": 23.0, "20 nm": 20.0}, "line": {"5 nm": 45.0, "10 nm": 30.8, "20 nm": 23.6}}, "(100), with the current along [001]": {"film": {"5 nm": 25.7, "10 nm": 20.3, "20 nm": 17.5}, "line": {"5 nm": 34.5, "10 nm": 24.6, "20 nm": 19.6}}, "(100), with the current at right angles to [001]": {"film": {"5 nm": 22.7, "10 nm": 17.2, "20 nm": 14.3}, "line": {"5 nm": 29.1, "10 nm": 20.3, "20 nm": 15.8}}, "(010), with the current along [001]": {"film": {"5 nm": 24.1, "10 nm": 19.6, "20 nm": 17.1}, "line": {"5 nm": 34.5, "10 nm": 24.6, "20 nm": 19.6}}, "(010), with the current at right angles to [001]": {"film": {"5 nm": 37.6, "10 nm": 28.7, "20 nm": 23.9}, "line": {"5 nm": 55.3, "10 nm": 36.8, "20 nm": 27.5}}, "(110), with the current along [001]": {"film": {"5 nm": 25.0, "10 nm": 20.0, "20 nm": 17.3}, "line": {"5 nm": 34.5, "10 nm": 24.6, "20 nm": 19.6}}, "(110), with the current at right angles to [001]": {"film": {"5 nm": 22.2, "10 nm": 18.0, "20 nm": 15.9}, "line": {"5 nm": 31.1, "10 nm": 22.3, "20 nm": 17.9}}, "(101), with the current along [10-1]": {"film": {"5 nm": 30.6, "10 nm": 23.9, "20 nm": 20.5}, "line": {"5 nm": 45.6, "10 nm": 31.4, "20 nm": 24.2}}, "(101), with the current at right angles to [10-1]": {"film": {"5 nm": 20.1, "10 nm": 15.9, "20 nm": 13.7}, "line": {"5 nm": 29.4, "10 nm": 20.4, "20 nm": 15.9}}, "(011), with the current along [100]": {"film": {"5 nm": 36.3, "10 nm": 27.7, "20 nm": 23.2}, "line": {"5 nm": 55.8, "10 nm": 37.2, "20 nm": 27.8}}, "(011), with the current at right angles to [100]": {"film": {"5 nm": 23.1, "10 nm": 17.7, "20 nm": 14.9}, "line": {"5 nm": 33.1, "10 nm": 22.6, "20 nm": 17.3}}, "(111), with the current along [1-10]": {"film": {"5 nm": 22.9, "10 nm": 18.4, "20 nm": 16.0}, "line": {"5 nm": 31.1, "10 nm": 22.4, "20 nm": 18.0}}, "(111), with the current at right angles to [1-10]": {"film": {"5 nm": 29.3, "10 nm": 22.6, "20 nm": 19.2}, "line": {"5 nm": 40.2, "10 nm": 28.1, "20 nm": 21.9}}}, "mean_resistivity_of_a_10_nm_line": {"range_across_methods_as_percent_of_their_mean": 10.0, "over_copper's_in_the_same_functional": {"r²SCAN": 3.3, "PBEsol": 3.24, "RPBE": 3.32, "r²SCAN with spin–orbit coupling": 3.34}}, "mean_resistivity_of_a_5_nm_line": {"range_across_methods_as_percent_of_their_mean": 9.3, "over_copper's_in_the_same_functional": {"r²SCAN": 2.67, "PBEsol": 2.61, "RPBE": 2.66, "r²SCAN with spin–orbit coupling": 2.69}}, "run_times": ["r²SCAN relaxation of the crystal, with a search for lower electronic states, in the DFT code (6 atoms): 116 s on 32 vCPUs (AMD EPYC).", "PBEsol relaxation of the crystal, with a search for lower electronic states, in the DFT code (6 atoms): 51 s on 32 vCPUs (AMD EPYC).", "RPBE relaxation of the crystal, with a search for lower electronic states, in the DFT code (6 atoms): 64 s on 32 vCPUs (AMD EPYC).", "r²SCAN phonons and phonon-limited resistivity, in the DFT code (6 atoms): 3,262 s on 32 vCPUs (Intel Xeon).", "PBEsol phonons and phonon-limited resistivity, in the DFT code (6 atoms): 1,495 s on 32 vCPUs (AMD EPYC 9755).", "RPBE phonons and phonon-limited resistivity, in the DFT code (6 atoms): 2,422 s on 32 vCPUs (Intel Xeon).", "r²SCAN with spin–orbit coupling phonons and phonon-limited resistivity, in the DFT code (6 atoms): 14,712 s on 32 vCPUs (AMD EPYC)."]}